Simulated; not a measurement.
{"formula": "Hf3Te4", "space_group": "P6_3/m", "property": "relaxed structure and formation energy", "method": {"name": "r²SCAN+rVV10", "program": "our DFT code", "known_error": "On compounds with a large volume per atom in our tests, it missed measured formation enthalpies by 0.06 eV per atom and volumes by 1.7% on average. Its competing phases and elements may have used any of our builds. Put on one zero, their energies agreed within 0.13 meV per atom in nine of ten, but about one magnetic run in fifty ended in another state."}, "notes": ["A learned potential took the relaxation's first steps, and DFT finished it. No distortion of lower symmetry was looked for, except any that an order of spins or orbitals brings, so the crystal may be unstable against one.", "The values with spin–orbit coupling rest on a further run, with no atom moved. All the others leave it out.", "The hull is built from a list of measured and predicted phases of these elements, in the same method. Most of those were relaxed by a learned potential and then loosely by DFT, which in a few left the potential's cell as it was.", "In our tests the cohesive energies of 22 transition metals missed by 0.4 eV per atom on average, and a compound carries its elements' errors in proportion.", "The states at the Fermi level are averaged over about 0.1 eV.", "A label such as Te1 counts that element's sites, in the structure's order.", "The formation energy is relative to hcp Hf and trigonal Te."], "structure": {"cell": {"a": 10.884, "c": 3.923}, "sites": [["Hf", "6h", 0.4911, 0.1234, 0.25], ["Te", "2c", "1/3", "2/3", 0.25], ["Te", "6h", 0.3406, 0.2869, 0.25]], "relaxed_in": "r²SCAN+rVV10", "before_relaxation": {"source": "a calculated one from the Open Quantum Materials Database", "space_group": "P6_3/m", "cell": {"a": 10.965, "c": 3.916}, "sites": [["Hf", "6h", 0.4912, 0.1221, 0.25], ["Te", "2c", "1/3", "2/3", 0.25], ["Te", "6h", 0.3407, 0.2855, 0.25]]}}, "values": {"formation_energy_eV_per_atom": -0.874, "energy_above_hull_meV_per_atom": 15, "cohesive_energy_eV_per_atom": 5.17, "band_gap_eV": 0.0, "states_at_fermi_level_per_eV_per_atom": 0.33, "unenhanced_sommerfeld_coefficient_mJ_per_K2_per_mol_of_atoms": 0.79, "density_g_per_cm3": 8.63, "volume_Å3_per_atom": 28.75, "magnetic_order": "none", "formation_energy_with_spin_orbit_eV_per_atom": -0.867, "band_gap_with_spin_orbit_eV": 0.0, "states_at_fermi_level_with_spin_orbit_per_eV_per_atom": 0.34, "dimensions_of_bonding": 3, "is_polar": false, "nearest_neighbours_Å": {"Hf–Te": 2.87}, "neighbours": {"Hf": "6 Te (3 at 2.87, 2 at 2.89 and 1 at 2.96 Å) and 4 Hf (2 at 3.41 and 2 at 3.68 Å) [HfTe₆ octahedron, angles 83 to 107°]", "Te1": "6 Hf at 2.89 Å", "Te2": "4 Hf (3 at 2.87 and 1 at 2.96 Å)"}, "lowest_mixture_of_other_formulas": [{"formula": "Hf5Te8", "space_group": "C2/m", "share_of_atoms": 0.796, "formation_energy_eV_per_atom": -0.935, "structure_is_by_analogy": true}, {"formula": "Hf3Te2", "space_group": "I4/mmm", "share_of_atoms": 0.204, "formation_energy_eV_per_atom": -0.709, "structure_is_from": "the Materials Project"}], "energy_above_that_mixture_meV_per_atom": 15}, "notes_on_the_results": {"notes": ["Through its 6 Te, Hf shares faces with 2 Hf, edges with 4 Hf, and corners with 8 Hf (Hf–Te–Hf 126 to 137°).", "An estimate puts this formula's other structure higher. It rests on a stored DFT result in VASP's r²SCAN+rVV10, shifted by a fit to the scale of our DFT code's r²SCAN+rVV10. Only the shift depends on a structure that a learned potential relaxed. The nearest is in space group C2/m, and is estimated to lie about 10 meV per atom higher.", "The relaxed crystal is itself among the listed phases, one from OQMD.", "No lower state came from starting with parallel spins."]}, "run_times": {"relaxation_and_ground_state": ["The learned potential PET-MAD, first guess at the structure, which DFT may not use (14 atoms): 14 s on 4 vCPUs (Intel Xeon).", "Our DFT code, r²SCAN+rVV10 single point, 5 runs (14 atoms): from 13 s (144 k-points, light settings) to 29 s (325 k-points) on 4 vCPUs, summing to 1.9 min.", "Our DFT code, r²SCAN+rVV10 relaxation (14 atoms, 160 k-points, 5 steps): 4 s on one H100 GPU.", "Our DFT code, r²SCAN+rVV10 single point with band energies (14 atoms, 160 k-points, bands at 86 k-points): 3 s on one H100 GPU.", "Our DFT code, r²SCAN+rVV10 single point with density of states (14 atoms, 72 k-points, 576-point k-mesh for the density of states): 25 s on 4 vCPUs (AMD EPYC 9R45).", "Our DFT code, r²SCAN+rVV10+SOC single point with density of states (14 atoms, 72 k-points, 576-point k-mesh for the density of states): 5 s on one H100 GPU.", "Together these used 10 vCPU-minutes and 11 s of an H100."]}}